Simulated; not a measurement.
{"material": "amorphous SiO₂/largely crystalline HfO₂ with an oxide layer of 75% Al and 25% Te", "family": "dipole layers between amorphous silica and largely crystalline hafnia", "design": {"dopant": "Al", "codopant": "Te", "share": 25}, "added_cations_1e14_per_cm2": {"Al": 5.44, "Te": 1.81}, "method": "Learned potentials made this structure. NEP89 quenched the two films, and PET-MAD relaxed them, and then, with every mass set to 25 u, melted the middle of the stack at 5000 K, held it at 3200 K for 4.5 ps, cooled it to 1400 K in 9 ps and then to 100 K, and relaxed it. r²SCAN at 500 eV (PAW, Γ point, dipole correction) then relaxed it for up to 12 steps, towards 0.12 eV/Å. Atoms tagged 0 stayed where the potentials put them, and those tagged 2 moved as one body. The undoped stacks' and crystalline oxides' values were calculated beforehand in the DFT code, with the same PAW files. A threshold shift is the vacuum step of a blank, which is the same stack with a layer of HfO₂, less this stack's.", "check_against_measurements": "This method missed its check: for six elements, differences between mean shifts were 0.32 V off, where 0.25 was allowed and predicting no change gives 0.44. That supports a large change's direction, and not its size. The other quantities are unchecked. Measured with Al alone, in other stacks: +40 mV for each 10¹⁴/cm² (Suarez-Segovia et al., IEEE Electron Device Letters), and +0.12 V for 0.56 nm of its oxide (Zheng et al., IEEE Transactions on Electron Devices, 2022). No measured shift was compared for Te.", "limits": "There is no silicon channel, gate metal or fixed charge, and the layer was put at the interface by hand. The potentials have no explicit long-range electrostatics. PET-MAD's energies favour large dipoles more than r²SCAN's do, so it probably exaggerates differences between layers. The slab's free faces can set its gap. The melt's height is fixed by an assumed volume for each oxide, which the added thickness mostly repeats.", "note": "This is one small glass. Its step scatters from glass to glass by 0.6 to 1.2 V, depending on the layer, so only the mean of many is a prediction. A state's shares are as the DFT code divides it among the atoms, and another division would give other shares.", "zero_of_the_shifts": "The blank only adds HfO₂ to HfO₂, which should shift nothing, yet its vacuum step lies 0.26 ± 0.05 V from that of the stack with no layer, for an unknown cause. So the zero of these shifts is unsure by about that much, and those from the blank were mostly more negative than the measured ones. This layer's mean shift is negative from the blank and positive from the stack with no layer, so the calculation doesn't show which way it moves a threshold.", "threshold_shift_of_all_cells_V": {"mean": -0.056, "standard_error": 0.079, "cells": 127, "mean_from_the_stack_with_no_layer": 0.21}, "r2SCAN": {"vacuum_step_hafnia_less_silica_eV": -0.883, "slab_gap_eV": 4.079, "highest_filled_state_shares": {"Si": 0.0, "O": 0.96, "Hf": 0.04, "Al": 0.0, "Te": 0.0}, "lowest_empty_state_shares": {"Si": 0.02, "O": 0.46, "Hf": 0.03, "Al": 0.01, "Te": 0.48}, "threshold_shift_V": -0.625, "largest_force_left_eV_per_angstrom": 0.118, "dopants": {"Al": {"effective_coordination_number": 4.05, "oxygen_bond_angstrom": 1.79, "share_of_its_oxygens_on_Si": 0.35, "share_of_its_oxygens_on_Hf": 0.7}, "Te": {"effective_coordination_number": 3.73, "oxygen_bond_angstrom": 1.95, "share_of_its_oxygens_on_Si": 0.38, "share_of_its_oxygens_on_Hf": 0.5}}, "Si_O_Si_bridges": 40, "oxygens_on_one_Si": 18, "O_O_bonds": 0}, "structure_from_the_learned_potentials": {"cell_angstrom": [10.5, 10.5, 29.0], "elements": "Si O O O O O O Si O Si O O Si O Si Si O O O O O O O Si O Si Si Si O Si O O Si O Si O O O Si Si O O O O O O Si Si O O O O O O Si Si O O O O O Si Si O O O O Si O Si O Si O Hf Hf O Hf Hf Hf O O Hf Hf O O Hf Hf O Hf O O O O O O O Hf O Hf Hf O O O Hf O O O O O O Hf O O Hf O O O Hf O O O Hf O O O Hf O Hf O O O O O O O Hf Hf O Hf Hf O O O O Al O O Al O Al Te O Te O Al O O Al O O Al O O O O", "tags": "000101010101000101100110101010011100000101101001111000110010110010111110122221212221221211212122211112212211221111111222222112211121212112212111111111111111111111111", "positions_angstrom": [[4.192, 7.309, 6.298], [10.113, 2.678, 6.974], [5.676, 0.878, 5.176], [7.798, 5.414, 10.195], [7.445, 2.252, 6.681], [5.668, 8.302, 14.778], [2.158, 2.069, 6.452], [5.554, 9.874, 11.106], [2.629, 6.923, 6.07], [8.923, 3.1, 13.167], [1.363, 6.406, 8.398], [10.432, 5.368, 10.371], [7.486, 5.762, 8.632], [6.693, 7.176, 8.519], [5.198, 10.013, 5.995], [7.992, 0.363, 9.7], [8.448, 8.192, 6.431], [9.212, 7.219, 11.761], [6.022, 5.262, 17.93], [10.499, 6.681, 6.031], [5.989, 3.708, 5.308], [4.476, 4.41, 11.948], [0.685, 1.298, 10.352], [3.377, 1.341, 7.248], [2.835, 2.612, 10.949], [1.363, 6.176, 6.771], [8.618, 3.743, 15.985], [5.959, 2.256, 6.058], [4.3, 0.366, 11.43], [1.162, 3.162, 7.134], [6.44, 9.789, 7.016], [5.95, 0.463, 14.714], [1.163, 6.342, 9.982], [6.338, 9.508, 12.484], [8.837, 1.728, 7.279], [5.156, 6.067, 5.938], [8.263, 9.516, 8.834], [6.666, 4.734, 7.678], [5.213, 7.354, 9.136], [9.079, 5.662, 11.212], [4.788, 8.552, 5.392], [4.236, 6.69, 12.59], [2.45, 5.743, 10.74], [4.737, 2.256, 7.158], [6.428, 0.356, 10.097], [1.644, 3.34, 8.69], [6.424, 5.077, 6.084], [10.21, 0.776, 11.556], [8.025, 9.386, 14.679], [4.852, 6.01, 9.924], [8.112, 5.229, 15.837], [8.926, 6.031, 7.949], [8.643, 1.626, 8.886], [3.774, 10.405, 6.664], [3.958, 5.817, 11.258], [7.748, 8.32, 18.698], [4.245, 7.67, 7.895], [7.83, 5.786, 5.583], [5.155, 8.569, 10.227], [1.404, 4.589, 6.447], [0.895, 7.84, 10.547], [0.091, 8.175, 11.928], [8.938, 6.659, 6.438], [8.978, 0.225, 6.666], [8.715, 0.425, 11.101], [2.813, 1.052, 8.745], [0.149, 9.817, 12.096], [1.948, 2.061, 9.698], [7.395, 2.6, 13.3], [6.523, 9.557, 14.13], [10.296, 8.695, 15.997], [8.029, 9.513, 7.224], [7.636, 7.556, 16.99], [9.554, 1.473, 23.397], [4.306, 9.306, 22.296], [0.807, 7.867, 23.821], [6.055, 1.471, 23.398], [2.477, 5.029, 19.587], [9.554, 6.722, 23.396], [6.036, 8.078, 18.906], [2.556, 8.19, 22.004], [7.804, 9.309, 22.3], [2.555, 6.719, 23.393], [4.334, 3.99, 20.079], [0.801, 5.427, 23.763], [0.805, 4.056, 22.295], [9.586, 5.588, 19.734], [7.8, 5.429, 23.77], [5.947, 2.423, 14.732], [3.644, 0.85, 18.473], [7.806, 2.621, 23.824], [4.182, 9.366, 20.121], [6.055, 2.942, 22.008], [1.343, 6.739, 15.702], [7.806, 7.871, 23.824], [4.304, 7.868, 23.822], [7.803, 4.059, 22.298], [4.48, 2.317, 13.251], [0.862, 2.608, 17.649], [5.442, 10.112, 18.64], [9.832, 5.769, 17.834], [2.555, 2.939, 22.003], [4.303, 2.618, 23.822], [0.521, 7.248, 17.503], [7.8, 0.18, 23.772], [9.543, 0.22, 21.813], [1.641, 1.462, 16.101], [4.106, 2.56, 15.768], [0.807, 2.618, 23.821], [2.55, 0.215, 21.811], [2.544, 8.221, 19.836], [7.897, 4.235, 19.965], [3.898, 6.634, 19.824], [7.602, 2.798, 18.581], [7.403, 9.848, 17.697], [1.998, 8.668, 17.974], [2.256, 5.805, 17.79], [0.805, 9.306, 22.296], [9.553, 8.194, 22.008], [6.05, 0.219, 21.812], [0.801, 0.177, 23.765], [4.305, 4.057, 22.295], [2.551, 5.465, 21.811], [1.628, 3.918, 16.146], [2.58, 9.165, 15.31], [6.055, 6.72, 23.397], [6.049, 5.468, 21.81], [5.897, 6.158, 19.694], [0.899, 9.409, 20.274], [5.842, 1.853, 18.84], [4.305, 0.177, 23.768], [9.434, 3.291, 17.353], [6.056, 8.192, 22.009], [9.468, 8.606, 18.371], [9.542, 5.469, 21.811], [6.365, 6.135, 16.18], [9.717, 10.316, 19.613], [9.554, 2.944, 22.008], [2.555, 1.47, 23.395], [2.476, 10.407, 17.125], [4.304, 5.426, 23.767], [7.919, 9.387, 20.11], [0.632, 4.171, 20.072], [0.972, 6.763, 19.727], [4.162, 8.37, 15.667], [3.067, 4.777, 14.445], [10.019, 2.016, 12.589], [1.089, 8.238, 14.839], [4.433, 9.506, 17.027], [2.624, 5.595, 16.052], [4.674, 2.331, 11.39], [5.81, 4.761, 14.661], [2.508, 2.854, 14.785], [0.713, 0.702, 18.255], [4.533, 5.257, 13.599], [2.552, 3.182, 18.568], [7.268, 2.812, 16.364], [8.519, 8.978, 16.302], [8.812, 1.566, 19.311], [4.184, 6.624, 16.003], [4.139, 2.486, 19.029], [9.478, 3.276, 14.705], [8.982, 4.525, 12.372], [0.834, 7.714, 13.246], [7.925, 6.85, 19.632]]}, "structure_after_r2SCAN": {"cell_angstrom": [10.5, 10.5, 29.0], "elements": "Si O O O O O O Si O Si O O Si O Si Si O O O O O O O Si O Si Si Si O Si O O Si O Si O O O Si Si O O O O O O Si Si O O O O O O Si Si O O O O O Si Si O O O O Si O Si O Si O Hf Hf O Hf Hf Hf O O Hf Hf O O Hf Hf O Hf O O O O O O O Hf O Hf Hf O O O Hf O O O O O O Hf O O Hf O O O Hf O O O Hf O O O Hf O Hf O O O O O O O Hf Hf O Hf Hf O O O O Al O O Al O Al Te O Te O Al O O Al O O Al O O O O", "tags": "000101010101000101100110101010011100000101101001111000110010110010111110122221212221221211212122211112212211221111111222222112211121212112212111111111111111111111111", "positions_angstrom": [[4.192, 7.309, 6.298], [10.113, 2.678, 6.974], [5.676, 0.878, 5.176], [7.799, 5.395, 10.189], [7.445, 2.252, 6.681], [5.683, 8.166, 14.653], [2.158, 2.069, 6.452], [5.556, 9.857, 11.072], [2.629, 6.923, 6.07], [8.999, 3.014, 13.121], [1.363, 6.406, 8.398], [10.424, 5.314, 10.344], [7.486, 5.762, 8.632], [6.693, 7.176, 8.519], [5.198, 10.013, 5.995], [7.982, 0.365, 9.693], [8.448, 8.192, 6.431], [9.226, 7.154, 11.772], [6.102, 4.913, 17.862], [10.499, 6.681, 6.031], [5.989, 3.708, 5.308], [4.48, 4.327, 11.893], [0.656, 1.211, 10.247], [3.377, 1.341, 7.248], [2.773, 2.522, 10.985], [1.363, 6.176, 6.771], [8.726, 3.471, 15.936], [5.959, 2.256, 6.058], [4.292, 0.314, 11.428], [1.162, 3.162, 7.134], [6.44, 9.789, 7.016], [6.017, 0.312, 14.634], [1.163, 6.285, 9.978], [6.385, 9.428, 12.395], [8.837, 1.728, 7.279], [5.156, 6.067, 5.938], [8.263, 9.516, 8.834], [6.666, 4.734, 7.678], [5.213, 7.354, 9.136], [9.085, 5.606, 11.208], [4.788, 8.552, 5.392], [4.185, 6.56, 12.643], [2.444, 5.666, 10.726], [4.737, 2.256, 7.158], [6.414, 0.361, 10.07], [1.644, 3.34, 8.69], [6.424, 5.077, 6.084], [10.223, 0.711, 11.493], [8.059, 9.175, 14.569], [4.845, 6.021, 9.942], [8.163, 4.938, 15.798], [8.926, 6.031, 7.949], [8.643, 1.626, 8.886], [3.774, 10.405, 6.664], [3.946, 5.754, 11.265], [7.871, 7.956, 18.615], [4.245, 7.67, 7.895], [7.83, 5.786, 5.583], [5.134, 8.573, 10.195], [1.404, 4.589, 6.447], [0.901, 7.78, 10.541], [0.099, 8.117, 11.918], [8.938, 6.659, 6.438], [8.978, 0.225, 6.666], [8.707, 0.392, 11.092], [2.813, 1.052, 8.745], [0.149, 9.758, 12.052], [1.921, 2.039, 9.687], [7.489, 2.478, 13.275], [6.555, 9.406, 14.038], [10.319, 8.456, 15.971], [8.029, 9.513, 7.224], [7.774, 7.25, 16.892], [9.687, 1.002, 23.309], [4.439, 8.835, 22.208], [0.941, 7.396, 23.732], [6.188, 1.0, 23.309], [2.653, 4.664, 19.497], [9.687, 6.251, 23.308], [6.165, 7.696, 18.801], [2.689, 7.718, 21.915], [7.937, 8.838, 22.211], [2.689, 6.248, 23.305], [4.509, 3.596, 20.026], [0.935, 4.955, 23.674], [0.938, 3.584, 22.206], [9.721, 5.24, 19.648], [7.933, 4.958, 23.681], [6.01, 2.264, 14.664], [3.773, 0.498, 18.542], [7.939, 2.15, 23.735], [4.301, 8.923, 20.043], [6.189, 2.47, 21.92], [1.418, 6.522, 15.639], [7.94, 7.399, 23.735], [4.438, 7.396, 23.734], [7.937, 3.588, 22.209], [4.552, 2.244, 13.189], [0.942, 2.372, 17.835], [5.564, 9.744, 18.622], [9.984, 5.424, 17.752], [2.688, 2.468, 21.914], [4.436, 2.147, 23.733], [0.579, 6.978, 17.437], [7.933, -0.291, 23.684], [9.676, -0.251, 21.724], [1.756, 1.231, 16.21], [4.194, 2.341, 15.764], [0.941, 2.146, 23.733], [2.684, -0.256, 21.723], [2.667, 7.797, 19.738], [8.017, 3.844, 19.877], [4.056, 6.227, 19.799], [7.754, 2.414, 18.486], [7.556, 9.516, 17.625], [2.077, 8.364, 17.928], [2.411, 5.597, 17.768], [0.939, 8.834, 22.207], [9.687, 7.723, 21.92], [6.184, -0.252, 21.723], [0.935, -0.294, 23.676], [4.438, 3.586, 22.206], [2.685, 4.994, 21.722], [1.67, 3.688, 16.211], [2.637, 8.963, 15.307], [6.188, 6.248, 23.308], [6.182, 4.997, 21.722], [6.043, 5.764, 19.65], [1.016, 8.966, 20.201], [6.0, 1.468, 18.744], [4.439, -0.295, 23.679], [9.53, 2.957, 17.285], [6.189, 7.721, 21.92], [9.604, 8.203, 18.404], [9.676, 4.998, 21.722], [6.435, 5.844, 16.157], [9.85, 9.936, 19.575], [9.688, 2.472, 21.92], [2.688, 0.999, 23.306], [2.573, 10.147, 17.165], [4.438, 4.954, 23.678], [8.007, 9.01, 20.036], [0.747, 3.669, 19.789], [1.085, 6.325, 19.735], [4.227, 8.156, 15.596], [3.096, 4.523, 14.456], [10.101, 1.976, 12.489], [1.147, 8.055, 14.831], [4.539, 9.218, 17.001], [2.69, 5.368, 16.024], [4.633, 2.271, 11.339], [5.848, 4.564, 14.596], [2.535, 2.6, 14.885], [0.87, 0.431, 18.345], [4.52, 5.093, 13.6], [2.799, 2.894, 18.431], [7.378, 2.524, 16.274], [8.528, 8.729, 16.176], [8.964, 1.202, 19.248], [4.264, 6.401, 15.911], [4.326, 2.138, 18.941], [9.611, 3.116, 14.641], [9.0, 4.456, 12.353], [0.872, 7.653, 13.217], [8.051, 6.462, 19.538]]}, "run_times": ["melt and quench of 2 cells with the learned potential PET-MAD, 64 runs (165 atoms): 1,908 to 4,987 s each on 4 vCPUs (AMD EPYC, Intel Xeon).", "r²SCAN relaxation, 128 runs (165 atoms): 108 to 736 s each on 16 vCPUs (AMD EPYC, Intel Xeon).", "HSE06 single point, 4 runs (165 atoms): 373 to 729 s each on 16 vCPUs (AMD EPYC, Intel Xeon)."]}